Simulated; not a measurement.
{"material": "amorphous Al₅₉Si₄₁ oxide", "family": "silicate glasses and oxynitrides", "design": {"base": "Al", "second": "Si", "second_percent": 41, "third": null, "third_percent": 0, "fourth": null, "fourth_percent": 0, "nitrogen": 0}, "nominal_atomic_percent": {"Al": 21.81, "O": 63.03, "Si": 15.16}, "method": "One cell of this glass, which learned potentials quenched from the melt and DFT then relaxed. One cell's values scatter about the glass's. Springs kept the hot anions from pairing. So fast a quench leaves more disorder than a real glass has, and the composition may really crystallise or unmix. VASP then calculated the cells in r²SCAN+rVV10 at one k-point, without spin. A cell counts as relaxed if no force is over 0.15 eV/Å. A learned potential proposes how the ions follow a strain or a field, and directions in which it slides are pinned. That can leave one cell's modulus a fifth too high. The moduli are Voigt's averages, an upper bound. Neighbours are counted within 1.32 times the cation's usual distance to its three nearest anions, and their means are over the cations. The mean bond length averages each kind of bond's median. The formation energy is from the elements' crystals and molecules, whose runs had their own cutoff and k-meshes, with no correction. The electrons' responses are plain r²SCAN's. The spectrum is of independent electrons on a finer mesh, with the empty bands raised by HSE06's shift. Tauc's line is fitted where α is 30,000 to 200,000 per cm, and no gap is given where it ends well below the cells' lowest transitions. The index is at 633 nm, from ε∞ in a finite field, with that spectrum's dispersion.", "check_against_measurements": {"summary": "Against measurements on dense films and bulk glasses of oxides and oxynitrides, this method's mean error, and its root-mean-square error in a change, were: density 1% low and 5% (45 cases); Young's modulus 18% low and 21% (29 cases); index 1% high and 3% (34 cases); dielectric constant κ 3% low and 37% (76 cases); Tauc gap 13% low and 23% (31 cases, and 1 with no value). Over amorphous materials of all sorts, they were 1% high and 2% for 50 bond lengths, and 1% high and 13% for 53 coordination numbers. No formation energy or thermal conductivity was compared.", "properties": {"density": {"bar": "met", "least_change_taken_as_resolved": "12%"}, "Young's modulus": {"bar": "missed, with an error in a change of 21% (23% among films), against a bar of 11% and 64% for predicting no change", "least_change_taken_as_resolved": "26%"}, "refractive index": {"bar": "missed, with an error in a change of 4.1% among films, against a bar of 3.5% and 19% for predicting no change", "least_change_taken_as_resolved": "7%"}, "dielectric constant κ": {"bar": "missed, with an error in a change of 37% (45% among films), against a bar of 15% and 90% for predicting no change", "least_change_taken_as_resolved": "57%"}, "Tauc gap": {"bar": "missed, with an error in a change of 23%, against a bar of 9% and 39% for predicting no change", "least_change_taken_as_resolved": "26%"}, "mean bond length": {"bar": "missed, with an error in a change of 2.7% among films, against a bar of 2% and 22% for predicting no change", "least_change_taken_as_resolved": "4%"}, "mean coordination number": {"bar": "missed, with an error in a change of 13% (15% among films), against a bar of 10% and 69% for predicting no change", "least_change_taken_as_resolved": "17%"}}}, "atoms_in_the_cell": {"Al": 22, "O": 63, "Si": 15}, "density_g_per_cm3": 2.65, "youngs_modulus_gpa": 103.035, "mean_coordination": 4.351, "mean_bond_length_angstrom": 1.746, "formation_energy_ev_per_atom": -3.074, "bulk_modulus_gpa": 63.835, "shear_modulus_gpa": 41.851, "failures": [], "structure_from_the_learned_potential": {"cubic_cell_side_angstrom": 10.836, "positions_angstrom": {"Al": [[5.94, 9.654, 8.81], [5.684, 5.149, 10.092], [6.248, 8.83, 0.915], [5.717, 1.467, 7.391], [8.82, 7.886, 4.259], [3.926, 7.209, 1.181], [3.748, 0.488, 9.993], [10.594, 7.138, 8.501], [7.478, 3.638, 0.486], [10.735, 1.267, 5.799], [0.165, 6.852, 5.746], [2.435, 5.413, 6.532], [8.135, 3.091, 7.083], [3.559, 4.658, 1.536], [7.433, 7.888, 7.092], [0.337, 4.279, 8.372], [10.123, 9.428, 6.08], [4.375, 8.839, 3.64], [1.113, 9.524, 4.017], [6.378, 3.449, 3.093], [5.058, 3.473, 5.52], [2.18, 6.799, 3.547]], "O": [[5.531, 2.231, 4.257], [6.891, 4.801, 1.816], [7.324, 6.771, 3.587], [9.603, 0.152, 6.888], [5.69, 8.324, 7.608], [2.739, 1.92, 10.135], [5.768, 3.367, 10.481], [5.125, 0.391, 8.74], [9.671, 6.246, 4.621], [9.386, 2.646, 5.739], [1.705, 6.23, 5.129], [5.481, 8.885, 10.24], [6.894, 6.548, 6.092], [10.72, 8.089, 7.022], [0.549, 5.752, 7.244], [2.582, 8.543, 3.774], [9.855, 3.006, 8.121], [0.777, 8.05, 9.502], [4.592, 3.328, 2.019], [3.282, 3.944, 5.665], [0.74, 6.427, 2.687], [8.047, 3.346, 3.658], [1.333, 2.076, 6.318], [7.618, 1.575, 7.999], [4.887, 8.414, 1.998], [7.105, 10.242, 1.288], [9.332, 0.545, 1.879], [10.447, 1.644, 3.845], [7.688, 9.808, 8.359], [6.313, 3.092, 6.692], [0.736, 1.846, 1.279], [0.495, 3.054, 9.891], [10.71, 8.361, 4.583], [8.547, 7.164, 8.397], [0.591, 10.508, 5.402], [4.977, 7.467, 4.513], [4.711, 0.915, 0.581], [9.621, 0.728, 9.421], [8.455, 8.672, 5.828], [3.33, 7.742, 8.827], [4.509, 5.707, 0.407], [2.549, 7.883, 0.509], [2.622, 10.044, 9.803], [5.434, 5.982, 8.666], [7.393, 0.405, 3.753], [4.015, 2.038, 7.012], [8.686, 9.074, 3.032], [3.413, 6.083, 2.556], [6.107, 0.378, 6.084], [10.548, 4.102, 3.579], [5.715, 4.784, 4.404], [8.127, 4.718, 7.642], [4.828, 10.46, 3.928], [2.149, 4.008, 0.853], [7.167, 7.335, 0.981], [10.093, 5.505, 9.314], [3.818, 6.393, 6.752], [9.188, 5.905, 2.033], [0.925, 10.498, 2.641], [8.88, 2.914, 10.713], [2.1, 4.001, 7.812], [7.513, 5.165, 10.172], [6.789, 2.339, 1.617]], "Si": [[5.959, 0.602, 4.508], [2.287, 8.478, 9.876], [5.311, 2.317, 0.909], [8.474, 5.587, 8.901], [9.49, 3.003, 4.13], [4.539, 7.117, 7.978], [2.652, 2.82, 6.764], [1.652, 2.651, 0.192], [10.824, 0.895, 2.342], [9.85, 2.324, 9.627], [10.301, 5.647, 3.175], [8.11, 10.475, 2.486], [8.609, 0.29, 8.2], [6.111, 6.381, 4.731], [7.616, 6.257, 2.023]]}}, "structure_relaxed_by_dft": {"cubic_cell_side_angstrom": 10.823, "positions_angstrom": {"Al": [[5.933, 9.606, 8.815], [5.674, 5.121, 10.058], [6.271, 8.811, 0.916], [5.65, 1.459, 7.416], [8.835, 7.896, 4.24], [3.956, 7.206, 1.161], [3.739, 0.491, 9.964], [10.571, 7.121, 8.482], [7.463, 3.627, 0.486], [10.711, 1.268, 5.793], [0.185, 6.835, 5.731], [2.436, 5.376, 6.528], [8.089, 3.08, 7.084], [3.557, 4.665, 1.519], [7.444, 7.922, 7.087], [0.316, 4.263, 8.356], [10.136, 9.42, 6.068], [4.38, 8.862, 3.619], [1.131, 9.523, 4.008], [6.367, 3.473, 3.07], [5.09, 3.552, 5.486], [2.196, 6.794, 3.535]], "O": [[5.529, 2.277, 4.256], [6.866, 4.809, 1.801], [7.346, 6.785, 3.569], [9.587, 0.151, 6.865], [5.678, 8.308, 7.589], [2.709, 1.902, 10.14], [5.75, 3.346, 10.46], [5.164, 0.361, 8.786], [9.674, 6.241, 4.602], [9.328, 2.636, 5.738], [1.727, 6.198, 5.114], [5.49, 8.801, 10.231], [6.92, 6.568, 6.086], [10.726, 8.075, 7.007], [0.532, 5.726, 7.212], [2.594, 8.537, 3.762], [9.802, 3.0, 8.114], [0.786, 8.005, 9.491], [4.577, 3.329, 2.015], [3.319, 3.864, 5.736], [0.762, 6.403, 2.674], [8.035, 3.383, 3.635], [1.282, 2.118, 6.352], [7.581, 1.557, 7.979], [4.919, 8.393, 1.999], [7.079, 10.251, 1.294], [9.309, 0.585, 1.872], [10.419, 1.638, 3.862], [7.676, 9.758, 8.314], [6.234, 3.092, 6.724], [0.723, 1.884, 1.307], [0.477, 3.034, 9.871], [10.724, 8.35, 4.57], [8.542, 7.161, 8.385], [0.611, 10.506, 5.395], [5.012, 7.524, 4.519], [4.679, 0.897, 0.591], [9.59, 0.706, 9.4], [8.469, 8.675, 5.811], [3.32, 7.678, 8.795], [4.513, 5.7, 0.389], [2.576, 7.89, 0.502], [2.644, 10.014, 9.728], [5.451, 5.956, 8.63], [7.383, 0.443, 3.759], [3.902, 1.922, 7.249], [8.69, 9.102, 3.034], [3.435, 6.085, 2.547], [6.048, 0.405, 6.079], [10.552, 4.082, 3.591], [5.72, 4.833, 4.38], [8.087, 4.715, 7.618], [4.809, 10.495, 3.89], [2.142, 4.034, 0.823], [7.219, 7.341, 0.966], [10.071, 5.486, 9.289], [3.84, 6.346, 6.709], [9.193, 5.851, 2.016], [0.918, 10.495, 2.635], [8.863, 2.89, 10.718], [2.089, 4.016, 7.843], [7.501, 5.143, 10.157], [6.769, 2.338, 1.622]], "Si": [[5.937, 0.64, 4.501], [2.297, 8.448, 9.844], [5.29, 2.299, 0.909], [8.449, 5.579, 8.879], [9.461, 3.004, 4.136], [4.546, 7.085, 7.941], [2.638, 2.775, 6.852], [1.631, 2.662, 0.196], [10.803, 0.909, 2.35], [9.817, 2.307, 9.614], [10.308, 5.624, 3.164], [8.094, 10.496, 2.487], [8.58, 0.278, 8.169], [6.137, 6.424, 4.722], [7.63, 6.247, 2.008]]}}, "run_times": ["melt and quench on the learned potential PET-MAD-S 1.6 (with VASP's single points, to correct its pressure), 4 runs (100 atoms): 6,080 to 8,054 s each on 4 vCPUs (AMD EPYC).", "r²SCAN+rVV10 relaxation in VASP, 6 runs (100 to 103 atoms): 155 to 364 s each on 16 vCPUs (AMD EPYC).", "r²SCAN response to a field in VASP, 4 runs (100 to 103 atoms): 439 to 1,642 s each on 16 vCPUs (AMD EPYC, Intel Xeon).", "r²SCAN+rVV10 force constants in VASP, 4 runs (100 to 103 atoms): 349 to 525 s each on 16 vCPUs (AMD EPYC, Intel Xeon).", "r²SCAN+rVV10 elastic constants in VASP, 6 runs (100 to 103 atoms): 542 to 925 s each on 16 vCPUs (AMD EPYC).", "HSE06 levels in VASP, 4 runs (100 to 103 atoms): 79 to 111 s each on 16 vCPUs (AMD EPYC, Intel Xeon).", "r²SCAN optical spectrum in VASP, 4 runs (100 to 103 atoms): 299 to 485 s each on 16 vCPUs (AMD EPYC).", "melt and quench on the learned potential PET-MAD-S 1.6, 2 runs (100 to 103 atoms): 3,908 to 9,399 s each on 4 vCPUs (AMD EPYC, Intel Xeon)."]}